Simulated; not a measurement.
{"formula": "LaFe2SiC", "space_group": "Cmcm", "property": "magnetic ground state among collinear orders", "method": {"name": "r²SCAN", "program": "dft", "known_error": "On metals of V to Ni other than oxides and halides in our tests, it told rightly whether a magnet has a net moment or is an antiferromagnet in 82 of 96, made strong magnets' net moments 14% too large on average, and gave moments to 13 of 22 that have no magnetic order. Its competing phases and elements may have used any of our builds. Put on one zero, their energies agreed within 0.13 meV per atom in nine of ten, but about one magnetic run in fifty ended in another state."}, "notes": ["The moments are spins alone, and a site's is that within a sphere whose radius is about 0.4 of its atom's shortest bond.", "r²SCAN puts the magnetic metals Cr, Fe and Co too low in energy beside many of their compounds, so one that has been made can seem unstable, most of all where that element is among its competing phases.", "Plain r²SCAN's moments in the antiferromagnetic metals that we tested were about right where the measured ones are large, but 1 to 2 μB too high where those are about 2 μB or less. Plain r²SCAN also gives moments, small or large, to many metals that have no magnetic order."], "caution": "Some of these results are doubtful; see the notes after them.", "values": {"magnetic_order": "antiferromagnetic", "kind_of_order_is_decided_in_this_method": true, "net_moment_μB_per_formula_unit": 0.0, "site_moments_μB": {"Fe": [2.19, -2.19], "Si": [0.12, -0.12]}, "list_of_orders": [{"order": "the ground state's order (spins opposed in none of the Fe–Fe pairs at 2.65 Å, none at 2.74 Å and all at 3.82 Å)", "energy_meV_per_magnetic_atom": -141}, {"order": "spins opposed in all of the Fe–Fe pairs at 2.65 Å, none at 2.74 Å and all at 3.82 Å", "energy_meV_per_magnetic_atom": -96}, {"order": "spins opposed in none of the Fe–Fe pairs at 2.65 Å, half at 2.74 Å and all at 3.82 Å", "energy_meV_per_magnetic_atom": -89}, {"order": "spins opposed in all of the Fe–Fe pairs at 2.65 Å, half at 2.74 Å and all at 3.82 Å", "energy_meV_per_magnetic_atom": -30}, {"order": "parallel spins", "energy_meV_per_magnetic_atom": 0}]}, "structure": {"cell": {"a": 3.931, "b": 10.832, "c": 7.089}, "sites": [["La", "4c", 0, 0.4552, 0.25], ["Fe", "8f", 0, 0.1682, 0.0613], ["Si", "4c", 0, 0.7337, 0.25], ["C", "4a", 0, 0, 0]], "relaxed_in": "r²SCAN", "starting_structure": "a calculated one from the Alexandria database"}, "ground_state": {"method": "r²SCAN", "program": "dft", "energy_above_hull_meV_per_atom": 82}, "notes_on_the_results": {"notes": ["By their coarse meshes of k-points, the list's energies can be several meV off.", "Another structure of this formula, one built by analogy with a form of SmFe₂SiC, in space group Cmcm too, with much the same sites, lies 8 meV per atom below the crystal.", "Spins are parallel out to 2.78 Å, and opposed in all of the Fe–Fe pairs at 3.75 Å and in none at 3.93 Å. The spins form (010) layers 1.8 to 3.6 Å apart, two up and two down.", "This is the lowest state found from 19 collinear starts. The list's distances and energies, per Fe, are from rougher runs with fewer k-points, on the structure relaxed from parallel spins. With the two compared states relaxed and with the full k-points, this state lies 153 meV per Fe below parallel spins. The list leaves out further states, from −21 up."]}}